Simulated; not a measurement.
{"material": "amorphous B₄₈Si₃₃N₁₉ at 2.093 g/cm³", "family": "covalent amorphous films", "design": {"base": "B", "second": "Si", "second_percent": 33, "third": "N", "third_percent": 19, "fourth": null, "fourth_percent": 0, "packing": 80}, "nominal_atomic_percent": {"B": 48.0, "N": 19.0, "Si": 33.0}, "method": "Learned potentials (NEPs) cooled 6 melts of about 100 atoms (starting temperature 2800 to 3300 K) at 6.2 to 29 K/ps, at the design's density. Of several coolings of each, the amorphous one of lowest energy was annealed by the learned potential PET-MAD. The amorphous ones were 5 from NEP89. r²SCAN+rVV10 then relaxed each glass's atoms at 0 K. Springs hindered gas molecules from forming while it was hot, and where there is Si they also hinder any O from bonding to C or H. The density is an input. So fast a quench leaves far more dangling bonds than a real film has, and the composition may really crystallise or unmix. VASP then calculated the cells in r²SCAN+rVV10 at one k-point, without spin. A cell counts as relaxed if no force is over 0.15 eV/Å. A learned potential proposes how the ions follow a strain or a field, and directions in which it slides are pinned. That can leave one cell's modulus a fifth too high. The moduli are Voigt's averages, an upper bound. Neighbours are counted within 0.4 Å of the sum of their covalent radii but not across four-membered rings, and their means are over the atoms other than hydrogen. The mean bond length averages each kind of bond's median, and leaves out bonds to hydrogen. The formation energy is from the elements' crystals and molecules, whose runs had their own cutoff and k-meshes, with no correction. The electrons' responses are plain r²SCAN's. The spectrum is of independent electrons on a finer mesh, with the empty bands raised by HSE06's shift. The index is at 633 nm, from ε∞ in a finite field, with that spectrum's dispersion. A defect's absorption can pull a cell's index below √ε∞.", "check_against_measurements": {"summary": "Against measurements on deposited films, at their measured densities, this method's mean error, and its root-mean-square error in a change, were: Young's modulus 15% high and 31% (9 cases, and 4 with no value); index 31% high and 76% (10 cases, and 7 with no value); dielectric constant κ 4% low and 23% (13 cases, and 1 with no value). Over amorphous materials of all sorts, they were 1% high and 2% for 50 bond lengths, and 1% high and 13% for 53 coordination numbers. The index did no better than predicting no change. No formation energy or thermal conductivity was compared.", "properties": {"Young's modulus": {"bar": "missed, with an error in a change of 31%, against a bar of 22% and 143% for predicting no change", "least_change_taken_as_resolved": "37%"}, "dielectric constant κ": {"bar": "missed, with an error in a change of 23%, against a bar of 15% and 40% for predicting no change", "least_change_taken_as_resolved": "27%"}, "mean bond length": {"bar": "missed, with an error in a change of 2.7% among films, against a bar of 2% and 22% for predicting no change", "least_change_taken_as_resolved": "4%"}, "mean coordination number": {"bar": "missed, with an error in a change of 13% (15% among films), against a bar of 10% and 69% for predicting no change", "least_change_taken_as_resolved": "17%"}}, "failed": {"refractive index": "an error in a change of 76%, against a bar of 3.5% and 18% for predicting no change"}}, "caution": "Some of these results are doubtful; see the notes after them.", "density_g_per_cm3": {"mean": 2.093, "standard_error": 0.0, "cells": 5}, "youngs_modulus_gpa": {"mean": 139.203, "standard_error": 3.995, "cells": 5}, "mean_coordination": {"mean": 4.088, "standard_error": 0.042, "cells": 5}, "mean_bond_length_angstrom": {"mean": 1.892, "standard_error": 0.006, "cells": 5}, "formation_energy_ev_per_atom": {"mean": -0.066, "standard_error": 0.012, "cells": 5}, "pressure_gpa": {"mean": -4.197, "standard_error": 0.835, "cells": 5}, "reuss_lower_bound_on_youngs_modulus_gpa": 127.108, "neighbours": {"B": {"B": {"number": 2.573, "median_distance_angstrom": 1.776}, "N": {"number": 0.809, "median_distance_angstrom": 1.456}, "Si": {"number": 1.095, "median_distance_angstrom": 2.078}}, "N": {"B": {"number": 2.053, "median_distance_angstrom": 1.456}, "Si": {"number": 0.979, "median_distance_angstrom": 1.768}}, "Si": {"B": {"number": 1.59, "median_distance_angstrom": 2.078}, "N": {"number": 0.56, "median_distance_angstrom": 1.768}, "Si": {"number": 1.976, "median_distance_angstrom": 2.404}}}, "notes_on_the_results": {"known_limit": "A later test found that the cells of amorphous B₄₈Si₃₃N₁₉ at 2.093 g/cm³ (a packing of 80) have partly unmixed. On average, N is 37% of the atoms in a cell's richer half and 1% in the other, where a random mix would give about 25% and 12%. The means over the cells may therefore depend on their size, and needn't be a uniform film's. ", "remarks": ["1 of the 6 melts ended with crystallites or stacked layers, and is left out.", "Cell 1 gave no response to a field. Its ε∞ was very uneven or far too large, as a level in the gap can make it, and is left out.", "Cell 2 gave no response to a field. Its ε∞ was very uneven or far too large, as a level in the gap can make it, and is left out.", "Cell 4 gave no response to a field. Its ε∞ was very uneven or far too large, as a level in the gap can make it, and is left out.", "HSE06's highest filled and lowest empty levels at Γ, which may be a defect's, lie 0.72, 0.48, 0.40 eV apart in the cells. It puts the six levels on each side of the gap 0.40 eV further apart, on average, than r²SCAN does."]}, "run_times": ["melt and quenches on learned NEPs in LAMMPS, and an anneal on PET-MAD-S 1.6, 6 runs (98 to 102 atoms): 4,216 to 4,608 s each on 4 vCPUs (AMD EPYC).", "r²SCAN+rVV10 relaxation in VASP, 5 runs (98 to 102 atoms): 509 to 780 s each on 16 vCPUs (AMD EPYC).", "r²SCAN response to a field in VASP, 3 runs (98 to 102 atoms): 1,929 to 2,361 s each on 16 vCPUs (AMD EPYC).", "r²SCAN+rVV10 force constants in VASP, 3 runs (98 to 102 atoms): 401 to 618 s each on 16 vCPUs (AMD EPYC, Intel Xeon).", "r²SCAN+rVV10 elastic constants in VASP, 5 runs (98 to 102 atoms): 757 to 1,281 s each on 16 vCPUs (AMD EPYC, Intel Xeon).", "HSE06 levels in VASP, 3 runs (98 to 102 atoms): 76 to 135 s each on 16 vCPUs (AMD EPYC, Intel Xeon).", "r²SCAN optical spectrum in VASP, 3 runs (98 to 102 atoms): 235 to 591 s each on 16 vCPUs (AMD EPYC, Intel Xeon).", "r²SCAN response to a field in VASP (again, by damped steps, as the Born charges had missed their sum rule) (102 atoms): 4,652 s on 16 vCPUs (Intel Xeon).", "r²SCAN response to a field in VASP (again, by damped steps, as the Born charges had missed their sum rule), with no result: 12,894 s on 16 vCPUs (AMD EPYC)."]}